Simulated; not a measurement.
{"series": "The ions of IrMeFₙ, in the gas", "what_changes": "the number of F ligands, n", "about": "These values are gathered from the members' own records, and the series may have further members that aren't given here. A pair of members is compared in the methods that have both. The methods disagree on it if two put it in opposite orders, each by more than any stated margin, and it's otherwise too close to tell if one is within that margin. Signs are counted likewise. A percentage is null where the mean size is within the margin. Agreement between methods doesn't show that they're right.", "quantities": [{"quantity": "the vertical ionisation energy, in eV", "methods_and_checks": ["Single points in PySCF, in a triple-zeta basis with diffuse functions (quadruple zeta for CCSD(T)), on ωB97X-D3(BJ) structures, with a shared spin–orbit shift and, unless the value is vertical, zero-point energy. A member may never have been made. The check that follows covers only the members that are marked as within it. On 24 measured vertical ionisation energies of transition metals' compounds (d⁰ and d¹⁰ halides and oxides, metallocenes and two carbonyls), ωB97M-V is off by a mean of 0.22 eV (2.3%), which passes the limit of 5% that was set beforehand, as do its trends."], "members": [{"member": "IrMe", "ωB97M-V": 8.32, "PBE0-D3(BJ)": 8.23, "r²SCAN-D4": 8.32, "B2GP-PLYP-D3(BJ)": 8.37, "CCSD(T)": 8.35}, {"member": "IrMeF", "note": "IrMeF has 1 further Ir–H contact at a bonding distance (1.93 Å). The quartet of IrMeF lies too close to its doublet to be sure of its spin.", "ωB97M-V": 9.09, "PBE0-D3(BJ)": 9.04, "r²SCAN-D4": 9.01, "B2GP-PLYP-D3(BJ)": 9.19, "CCSD(T)": 9.18}, {"member": "IrMeF2", "ωB97M-V": 9.92, "PBE0-D3(BJ)": 9.8, "r²SCAN-D4": 9.7, "B2GP-PLYP-D3(BJ)": 9.93, "CCSD(T)": 9.96}, {"member": "IrMeF3", "note": "In the reference determinant of CCSD(T), IrMeF3⁺ at the neutral's structure is a mixture of spins (⟨S²⟩ is 2.32, against 2.00 for a pure triplet), which makes CCSD(T) and B2GP-PLYP-D3(BJ) less sure. The doublet of IrMeF3 lies too close to its quartet to be sure of its spin.", "ωB97M-V": 11.0, "PBE0-D3(BJ)": 10.84, "r²SCAN-D4": 10.52, "B2GP-PLYP-D3(BJ)": 11.14, "CCSD(T)": 10.9}], "agreement": {"margin": 0.05, "all methods": {"on_each_member's_sign": {"agree": 4, "disagree": 0}, "on_each_pair's_order": {"agree": 6, "disagree": 0}}, "PBE0-D3(BJ) against ωB97M-V": {"on_each_member's_sign": {"agree": 4, "disagree": 0}, "on_each_pair's_order": {"agree": 6, "disagree": 0}, "mean_difference": -0.105, "mean_absolute_difference_as_percent_of_the_mean_size": 1.1, "mean_absolute_difference_in_changes_between_members_as_percent_of_their_mean_size": 4.1}, "r²SCAN-D4 against ωB97M-V": {"on_each_member's_sign": {"agree": 4, "disagree": 0}, "on_each_pair's_order": {"agree": 6, "disagree": 0}, "mean_difference": -0.195, "mean_absolute_difference_as_percent_of_the_mean_size": 2.0, "mean_absolute_difference_in_changes_between_members_as_percent_of_their_mean_size": 17.8}, "B2GP-PLYP-D3(BJ) against ωB97M-V": {"on_each_member's_sign": {"agree": 4, "disagree": 0}, "on_each_pair's_order": {"agree": 6, "disagree": 0}, "mean_difference": 0.075, "mean_absolute_difference_as_percent_of_the_mean_size": 0.8, "mean_absolute_difference_in_changes_between_members_as_percent_of_their_mean_size": 5.0}, "CCSD(T) against ωB97M-V": {"on_each_member's_sign": {"agree": 4, "disagree": 0}, "on_each_pair's_order": {"agree": 6, "disagree": 0}, "mean_difference": 0.015, "mean_absolute_difference_as_percent_of_the_mean_size": 0.7, "mean_absolute_difference_in_changes_between_members_as_percent_of_their_mean_size": 6.5}}}, {"quantity": "the adiabatic ionisation energy, in eV", "methods_and_checks": ["Single points in PySCF, in a triple-zeta basis with diffuse functions (quadruple zeta for CCSD(T)), on ωB97X-D3(BJ) structures, with a shared spin–orbit shift and, unless the value is vertical, zero-point energy. A member may never have been made. Each ion has the lowest form that any start reached. Other isomers weren't searched for, and may lie lower. The check that follows covers only the members that are marked as within it. On 23 measured adiabatic ionisation energies of transition metals' compounds (small oxides, carbonyls, Cp compounds and three monofluorides), ωB97M-V is off by a mean of 0.22 eV (2.9%), which passes the limit of 5% that was set beforehand, as do its trends."], "members": [{"member": "IrMe", "ωB97M-V": 8.3, "PBE0-D3(BJ)": 8.21, "r²SCAN-D4": 8.3, "B2GP-PLYP-D3(BJ)": 8.34, "CCSD(T)": 8.33}, {"member": "IrMeF", "note": "IrMeF has 1 further Ir–H contact at a bonding distance (1.93 Å). IrMeF⁺ has 1 stretched or broken C–H bond (2.25 Å) and 1 new Ir–H contact at a bonding distance (1.80 Å). So this value isn't comparable with an intact ion's. The quartet of IrMeF lies too close to its doublet to be sure of its spin.", "ωB97M-V": 8.71, "PBE0-D3(BJ)": 8.59, "r²SCAN-D4": 8.33, "B2GP-PLYP-D3(BJ)": 8.33, "CCSD(T)": 8.41}, {"member": "IrMeF2", "ωB97M-V": 9.85, "PBE0-D3(BJ)": 9.71, "r²SCAN-D4": 9.64, "B2GP-PLYP-D3(BJ)": 9.85, "CCSD(T)": 9.88}, {"member": "IrMeF3", "note": "The doublet of IrMeF3 lies too close to its quartet to be sure of its spin.", "ωB97M-V": 9.63, "PBE0-D3(BJ)": 9.59, "r²SCAN-D4": 9.59, "B2GP-PLYP-D3(BJ)": 9.47, "CCSD(T)": 9.57}], "agreement": {"margin": 0.05, "all methods": {"on_each_member's_sign": {"agree": 4, "disagree": 0}, "on_each_pair's_order": {"agree": 4, "disagree": 0, "too_close_to_tell": 2}}, "PBE0-D3(BJ) against ωB97M-V": {"on_each_member's_sign": {"agree": 4, "disagree": 0}, "on_each_pair's_order": {"agree": 6, "disagree": 0}, "mean_difference": -0.0975, "mean_absolute_difference_as_percent_of_the_mean_size": 1.1, "mean_absolute_difference_in_changes_between_members_as_percent_of_their_mean_size": 5.9}, "r²SCAN-D4 against ωB97M-V": {"on_each_member's_sign": {"agree": 4, "disagree": 0}, "on_each_pair's_order": {"agree": 4, "disagree": 0, "too_close_to_tell": 2}, "mean_difference": -0.158, "mean_absolute_difference_as_percent_of_the_mean_size": 1.7, "mean_absolute_difference_in_changes_between_members_as_percent_of_their_mean_size": 23.5}, "B2GP-PLYP-D3(BJ) against ωB97M-V": {"on_each_member's_sign": {"agree": 4, "disagree": 0}, "on_each_pair's_order": {"agree": 5, "disagree": 0, "too_close_to_tell": 1}, "mean_difference": -0.125, "mean_absolute_difference_as_percent_of_the_mean_size": 1.6, "mean_absolute_difference_in_changes_between_members_as_percent_of_their_mean_size": 25.5}, "CCSD(T) against ωB97M-V": {"on_each_member's_sign": {"agree": 4, "disagree": 0}, "on_each_pair's_order": {"agree": 6, "disagree": 0}, "mean_difference": -0.075, "mean_absolute_difference_as_percent_of_the_mean_size": 1.2, "mean_absolute_difference_in_changes_between_members_as_percent_of_their_mean_size": 19.4}}}, {"quantity": "the adiabatic electron affinity, in eV", "methods_and_checks": ["Single points in PySCF, in a triple-zeta basis with diffuse functions (quadruple zeta for CCSD(T)), on ωB97X-D3(BJ) structures, with a shared spin–orbit shift and, unless the value is vertical, zero-point energy. A member may never have been made. Each ion has the lowest form that any start reached. Other isomers weren't searched for, and may lie lower. The check that follows covers only the members that are marked as within it. On 36 measured adiabatic electron affinities of transition metals' compounds (mostly oxides and carbonyls, with only two halides), ωB97M-V is off by a mean of 0.20 eV (9.8%), which passes the limit of 12% that was set beforehand, as do its trends."], "members": [{"member": "IrMe", "note": "In the reference determinant of B2GP-PLYP-D3(BJ), IrMe⁻ is a mixture of spins (⟨S²⟩ is 0.98, against 0.75 for a pure doublet), which makes B2GP-PLYP-D3(BJ) less sure.", "ωB97M-V": 0.97, "PBE0-D3(BJ)": 1.08, "r²SCAN-D4": 1.1, "B2GP-PLYP-D3(BJ)": 1.03, "CCSD(T)": 1.21}, {"member": "IrMeF", "note": "IrMeF has 1 further Ir–H contact at a bonding distance (1.93 Å). IrMeF⁻ has 1 stretched or broken C–H bond (2.21 Å). So this value isn't comparable with an intact ion's. The methods disagree on the spin of IrMeF⁻: the triplet is lower in ωB97M-V, by up to 0.08 eV. The relaxed IrMeF⁻ is taken as the singlet in every method. ωB97M-V is 0.45 eV from CCSD(T) for this value, so the main value is unsure. Its own record has more doubts.", "ωB97M-V": 2.06, "PBE0-D3(BJ)": 2.13, "r²SCAN-D4": 2.29, "B2GP-PLYP-D3(BJ)": 2.52, "CCSD(T)": 2.52}, {"member": "IrMeF2", "ωB97M-V": 2.24, "PBE0-D3(BJ)": 2.1, "r²SCAN-D4": 2.0, "B2GP-PLYP-D3(BJ)": 2.23, "CCSD(T)": 2.25}, {"member": "IrMeF3", "note": "The doublet of IrMeF3 lies too close to its quartet to be sure of its spin.", "ωB97M-V": 3.82, "PBE0-D3(BJ)": 3.61, "r²SCAN-D4": 3.39, "B2GP-PLYP-D3(BJ)": 3.77, "CCSD(T)": 3.88}], "agreement": {"margin": 0.05, "all methods": {"on_each_member's_sign": {"agree": 4, "disagree": 0}, "on_each_pair's_order": {"agree": 5, "disagree": 1}}, "PBE0-D3(BJ) against ωB97M-V": {"on_each_member's_sign": {"agree": 4, "disagree": 0}, "on_each_pair's_order": {"agree": 5, "disagree": 0, "too_close_to_tell": 1}, "mean_difference": -0.0425, "mean_absolute_difference_as_percent_of_the_mean_size": 5.8, "mean_absolute_difference_in_changes_between_members_as_percent_of_their_mean_size": 13.4}, "r²SCAN-D4 against ωB97M-V": {"on_each_member's_sign": {"agree": 4, "disagree": 0}, "on_each_pair's_order": {"agree": 5, "disagree": 1}, "mean_difference": -0.0775, "mean_absolute_difference_as_percent_of_the_mean_size": 11.3, "mean_absolute_difference_in_changes_between_members_as_percent_of_their_mean_size": 26.9}, "B2GP-PLYP-D3(BJ) against ωB97M-V": {"on_each_member's_sign": {"agree": 4, "disagree": 0}, "on_each_pair's_order": {"agree": 5, "disagree": 1}, "mean_difference": 0.115, "mean_absolute_difference_as_percent_of_the_mean_size": 6.4, "mean_absolute_difference_in_changes_between_members_as_percent_of_their_mean_size": 18.3}, "CCSD(T) against ωB97M-V": {"on_each_member's_sign": {"agree": 4, "disagree": 0}, "on_each_pair's_order": {"agree": 5, "disagree": 1}, "mean_difference": 0.192, "mean_absolute_difference_as_percent_of_the_mean_size": 8.5, "mean_absolute_difference_in_changes_between_members_as_percent_of_their_mean_size": 17.5}}}, {"quantity": "the peak of the total cross section for ionisation by electrons, in Å²", "methods_and_checks": ["The binary-encounter-Bethe (BEB) model, on PySCF's Hartree–Fock orbitals with its threshold moved to DFT's ionisation energy, or on G₀W₀'s levels from ωB97X-D3(BJ). Both have core potentials beyond Ne. On 1 measured peak cross section of a transition metal's compound, BEB on Hartree–Fock's levels is off by 0.30 Å² (2.0%), but that is too few to judge."], "members": [{"member": "IrMe", "BEB on Hartree–Fock's levels": 9.48, "BEB on G₀W₀'s levels": 11.2}, {"member": "IrMeF", "note": "IrMeF has 1 further Ir–H contact at a bonding distance (1.93 Å). The quartet of IrMeF lies too close to its doublet to be sure of its spin.", "BEB on Hartree–Fock's levels": 9.38, "BEB on G₀W₀'s levels": 11.2}, {"member": "IrMeF2", "BEB on Hartree–Fock's levels": 9.41, "BEB on G₀W₀'s levels": 11.5}, {"member": "IrMeF3", "note": "The doublet of IrMeF3 lies too close to its quartet to be sure of its spin.", "BEB on Hartree–Fock's levels": 9.45, "BEB on G₀W₀'s levels": 11.8}], "agreement": {"BEB on G₀W₀'s levels against BEB on Hartree–Fock's levels": {"on_each_member's_sign": {"agree": 4, "disagree": 0}, "on_each_pair's_order": {"agree": 3, "disagree": 2, "too_close_to_tell": 1}, "mean_difference": 1.99, "mean_absolute_difference_as_percent_of_the_mean_size": 21.2, "mean_absolute_difference_in_changes_between_members_as_percent_of_their_mean_size": 635.3}}}, {"quantity": "the mean static electronic polarisability, in Å³", "methods_and_checks": ["ωB97M-V without its VV10 term, in PySCF, with all electrons in x2c-TZVPPall and diffuse functions. The polarisability is the electronic part alone, from the dipole in small static fields. The check that follows covers only the members that are marked as within it. On 16 measured polarisabilities (of hydrides, halides, three metallocenes and OsO4), ωB97M-V is off by a mean of 0.31 Å³ (3.6%), which passes the limit of 6% that was set beforehand, as do its trends."], "members": [{"member": "IrMe", "ωB97M-V": 8.91}, {"member": "IrMeF", "note": "IrMeF has 1 further Ir–H contact at a bonding distance (1.93 Å). The quartet of IrMeF lies too close to its doublet to be sure of its spin.", "ωB97M-V": 8.14}, {"member": "IrMeF2", "ωB97M-V": 7.69}, {"member": "IrMeF3", "note": "The doublet of IrMeF3 lies too close to its quartet to be sure of its spin.", "ωB97M-V": 8.32}]}]}